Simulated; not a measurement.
{"formula": "Na2Cu2ZrS4", "space_group": "C2/m", "property": "infrared spectrum", "method": {"name": "r²SCAN, from the harmonic vibrations at Γ and the Born charges", "program": "dft", "known_error": "In our tests of r²SCAN on 200 measured infrared and Raman lines of 41 crystals, half of the frequencies were within 1.6% and nine in ten within 7%, soft ones worst, but no intensity was compared with a measurement."}, "notes": ["By symmetry, the optical modes are 8Ag + 4Bg, seen in Raman spectra alone; and 4Au + 8Bu, seen in infrared spectra alone.", "Only a few kinds of bond are examined in naming a mode's motion, so it may also stretch others.", "The lines are at their harmonic, transverse frequencies. Stability away from Γ wasn't calculated. Intensities are areas, averaged over directions and for a mole of the formula as it's written. A relative one has the largest as 100, and is null where symmetry forbids the line. Brackets give the direction of the field that is absorbed. Only the main shares of the kinetic energy are given.", "The remaining notes are on the crystal's structure and ground state.", "r²SCAN puts Cu's and Ag's filled d levels too high, so such a compound's gap is typically 0.6 to 1.1 eV too narrow, and can close."], "caution": "Some of these results are doubtful; see the notes after them.", "values": {"infrared_active_lines": 12, "strongest_line_cm-1": null}, "structure": {"cell": {"a": 13.676, "b": 3.728, "c": 7.068, "beta": 112.45}, "sites": [["Na", "4i", 0.138, 0, 0.5591], ["Cu", "4i", 0.32, 0, 0.0116], ["Zr", "2a", 0, 0, 0], ["S", "4i", 0.2045, 0, 0.2008], ["S", "4i", 0.4891, 0, 0.2469]], "relaxed_in": "r²SCAN", "starting_structure": "a calculated one from the Materials Project"}, "ground_state": {"method": "r²SCAN", "program": "dft", "energy_above_hull_meV_per_atom": 1, "magnetic_order": "none"}, "notes_on_the_results": {"notes": ["In r²SCAN the least direct gap is only 0.11 eV, under our limit of 0.3 eV, below which the response to a field may not be converged. So the spectrum's numbers are only as calculated, and none but the number of lines counts as a value.", "The Born charges, as means over directions and each element's atoms, are 1.37 for Na, 0.35 for Cu, 5.79 for Zr and −2.30 for S. A line's dipole needn't follow from the mean Born charges, since their principal values run from 1.14 to 1.76 for Na, from 2.52 to 7.58 for Zr and from −3.81 to −1.30 for S."]}, "run_times": {"this_property": ["r²SCAN DFPT Γ-point phonons, permittivity and Born charges with their ground state (9 atoms, 240 k-points, 360-point k-mesh for the density and further k-points of its own for the field's response): 1.8 min on 16 vCPUs (AMD EPYC)."]}}